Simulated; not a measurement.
{"formula": "Zr4Co2Al5", "space_group": "P2/m", "property": "orbital make-up of the electronic states", "method": {"name": "r²SCAN, with Löwdin's projections of the states", "program": "our DFT code", "known_error": "In our tests on 61 crystals, our DFT code and VASP agreed within 0.05 eV on a centre and 1 point on a share nine times in ten, but another choice of orbitals often changes a share by 10 to 60% of itself, and typically moves a centre by 0.1 eV, or by 0.3 for an early metal's d and 0.7 for a metal's p."}, "notes": ["Our DFT code projects the states on free atoms' orbitals, made orthogonal by Löwdin's method, and our own script averages over energy, so counts and shares are approximate.", "A shell's centre is the mean energy of the middle 80% of its filled states, over all its element's atoms, and its marks are the means around their 10% and 90% points. Its count includes its share of the bonds, so a formally empty shell has one too.", "Energies are from the Fermi level, and states are counted down to −12 eV, or −17 for Zr 4d and Al 3p. A shell may have gaps between its marks, so its centre is a mean and needn't be a level. Weight in a distant band can pull a mark far out, and the centre too.", "Densities of states are of both spins, and are converged to about 5%, except beside narrow peaks and in dips. Those at the Fermi level are averaged over about 0.1 eV, so beside a steep edge they take in its tail.", "The rest of the states lies in shells that aren't named, such as most elements' outer s, or in no orbital, as between the atoms. Most metals' empty p shells aren't projected on, so their neighbours' counts and shares take in part of that weight.", "The remaining notes are on the crystal's structure and ground state.", "r²SCAN puts the magnetic metals Cr, Fe and Co too low in energy beside many of their compounds, so one that has been made can seem unstable, most of all where that element is among its competing phases.", "r²SCAN can give a metal moments that are too large, or that the real one lacks, and can choose the wrong order."], "values": {"filled_shells": {"Zr 4d": {"electrons_per_atom": 3.2, "centre_eV": -2.11, "lower_mark_eV": -4.6, "upper_mark_eV": -0.4}, "Co 3d": {"electrons_per_atom": 7.8, "centre_eV": -2.14, "lower_mark_eV": -3.4, "upper_mark_eV": -0.9}, "Al 3p": {"electrons_per_atom": 2.2, "centre_eV": -2.68, "lower_mark_eV": -6.2, "upper_mark_eV": -0.5}}, "states_at_the_fermi_level_per_eV_per_atom": 0.44, "mean_states_per_eV_per_atom_in_ranges_from_the_fermi_level": {"−1.5 to 0 eV": 0.82, "−0.3 to 0 eV": 0.58, "0 to 0.3 eV": 0.39, "0 to 1.5 eV": 0.51}, "shares_at_the_fermi_level_percent": {"Zr 4d": 47, "Al 3p": 29, "Co 3d": 15, "the rest": 9}, "states_at_the_fermi_level_per_eV_per_atom_of_its_element": {"Zr 4d": 0.57, "Co 3d": 0.37, "Al 3p": 0.28}}, "structure": {"cell": {"a": 6.986, "b": 3.184, "c": 8.815, "beta": 94.35}, "sites": [["Zr", "2m", 0.2717, 0, 0.5552], ["Zr", "2m", 0.3316, 0, 0.1357], ["Co", "2n", 0.4295, 0.5, 0.3593], ["Al", "1b", 0, 0.5, 0], ["Al", "2n", 0.0512, 0.5, 0.3117], ["Al", "2n", 0.3157, 0.5, 0.8439]], "relaxed_in": "r²SCAN", "starting_structure": "a calculated one from the Alexandria database"}, "ground_state": {"method": "r²SCAN", "program": "our DFT code", "energy_above_hull_meV_per_atom": 126, "magnetic_order": "antiferromagnetic"}, "notes_on_the_results": {"notes": ["Within 1.5 eV of the Fermi level the density of states, per eV and atom and averaged over about 0.1 eV, is highest (1.27) at the lower end of that range. Within 1.5 eV of the Fermi level it is lowest (0.37) at +0.15 eV."]}, "run_times": {"this_property": ["Our DFT code, r²SCAN single point with density of states (22 atoms, 132 k-points, 882-point k-mesh for the density of states, spin-polarised): 6.2 min on 16 vCPUs (Intel Xeon)."]}}